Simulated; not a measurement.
{"material": "amorphous HfMgO₃ on GaN", "family": "amorphous insulators on GaN and silicon carbide", "design": {"channel": "GaN", "host": "Mg", "guest": "Hf", "share": 0.5, "nitrogen": 0}, "what": "one periodic stack of amorphous HfMgO₃ and GaN(0001), with two interfaces", "formula": "Ga120Hf23Mg23H18N120O78", "method": "Quenched from the melt with the learned potential PET-MAD, and partly relaxed in r²SCAN with the channel's inner planes held. The barriers use this stack's line-up, HSE06 edges for the channel, and dielectric-dependent PBE0 edges for the vibrating glass. The channel is two mirrored halves, whose backs are capped with hydrogen and face each other across a gap.", "check_against_measurements": {"summary": "Barriers for holes were compared with 18 photoemission values from three groups, mostly of simple oxides on GaN. A change of insulator within one group's values was 0.63 eV off, against 1.03 eV for predicting no change, but among the metal oxides alone it was hardly better than predicting no change. Barriers for electrons failed the same check (1.6 eV off, no better than no change), and oxynitrides, the interface's own dipole and the other properties are unchecked.", "properties": {"barrier for holes": {"bar": "missed, with an error in a change of 0.63 eV, where 0.5 was allowed and predicting no change gives 1.03", "least_change_taken_as_resolved": "0.65 eV"}}, "failed": {"barrier for electrons": "an error in a change of 1.63 eV, against a bar of 0.50 and 1.60 for predicting no change"}}, "known_limit": "Against 12 measured cases on GaN and SiC, ten of this method's conduction edges were within about 0.8 eV, as often high as low. MgO's was about 3 eV too low, and that of an oxide of Al and Ti 1.5 eV too high. So a change in the barrier for electrons between insulators was no better than predicting none.", "caveats": ["By our own rule, a cell is partly crystallised if its cations' strongest Bragg peak is over half a perfect crystal's. Glassy ones have 0.15 to 0.4 of it, and some lie between.", "The hybrid's gaps of these glasses can miss those of real films by about 2 eV either way. Silica's is 9.9 eV against a measured 8.9 (Afanas'ev and Stesmans, 2000), and MgO's barriers on GaN are 2.3 eV for holes and 0.1 for electrons, against a measured 1.2 and 2.8 (Supardan and colleagues, 2019)."], "against_photoemission": "This very pair wasn't compared. In the check's HfO₂ on GaN, the barrier for holes is 0.31 eV above the median of 2 series of measurements (whose values span 1.3 eV). In the check's MgO on GaN, the insulator's conduction edge over the channel's valence edge is 2.91 eV below one group's measured value, and the barrier for holes is 1.12 eV above one group's measured value. This design may miss by another amount.", "quench_ps": 13.8, "partly_crystallised": false, "strongest_bragg_peak_of_the_cations": 0.34, "barriers_ev": {"electrons": 1.655, "holes": 1.359}, "r2scan_gap_at_one_k_point_ev": 2.314, "largest_force_left_ev_angstrom": 0.057, "structure_from_learned_potential": {"lattice_angstrom": [[9.567, 5.524, 0.0], [-9.567, 5.524, 0.0], [0.0, 0.0, 44.379]], "sites_fractional": [["Ga", 0.9994, 0.502, 0.631], ["Ga", 0.1688, 0.8381, 0.6306], ["Ga", 0.0004, 0.0068, 0.6327], ["Ga", 0.1662, 0.3356, 0.631], ["Ga", 0.3317, 0.6681, 0.6296], ["Ga", 0.3315, 0.1688, 0.6342], ["Ga", 0.5017, 0.504, 0.6332], ["Ga", 0.6675, 0.8362, 0.633], ["Ga", 0.4982, 0.0058, 0.6304], ["Ga", 0.6664, 0.3359, 0.6317], ["Ga", 0.831, 0.6693, 0.6312], ["Ga", 0.8322, 0.1678, 0.6348], ["N", 0.1653, 0.6689, 0.6167], ["N", 0.3328, 0.0047, 0.6167], ["N", 0.1663, 0.1695, 0.6175], ["N", 0.3346, 0.5017, 0.6173], ["N", 0.5015, 0.8373, 0.6179], ["N", 0.499, 0.3364, 0.6188], ["N", 0.6654, 0.6702, 0.6178], ["N", 0.8318, 0.0024, 0.6186], ["N", 0.6687, 0.1695, 0.6178], ["N", 0.8333, 0.5041, 0.6172], ["N", 0.9989, 0.8374, 0.6182], ["N", 0.9972, 0.3332, 0.618], ["Ga", 0.1662, 0.6669, 0.5731], ["Ga", 0.3334, 0.0013, 0.5733], ["Ga", 0.1669, 0.1667, 0.5739], ["Ga", 0.3338, 0.4998, 0.5735], ["Ga", 0.501, 0.8344, 0.5737], ["Ga", 0.4994, 0.3335, 0.5744], ["Ga", 0.6661, 0.667, 0.5738], ["Ga", 0.8333, 0.0005, 0.5743], ["Ga", 0.668, 0.1673, 0.5739], ["Ga", 0.8333, 0.5004, 0.5735], ["Ga", 0.9997, 0.834, 0.5739], ["Ga", 0.9992, 0.3325, 0.5739], ["N", 0.0, 0.5, 0.5593], ["N", 0.1667, 0.8333, 0.5593], ["N", 0.0, 0.0, 0.5593], ["N", 0.1667, 0.3333, 0.5593], ["N", 0.3333, 0.6667, 0.5593], ["N", 0.3333, 0.1667, 0.5593], ["N", 0.5, 0.5, 0.5593], ["N", 0.6667, 0.8333, 0.5593], ["N", 0.5, 0.0, 0.5593], ["N", 0.6667, 0.3333, 0.5593], ["N", 0.8333, 0.6667, 0.5593], ["N", 0.8333, 0.1667, 0.5593], ["Ga", 0.0, 0.5, 0.5152], ["Ga", 0.1667, 0.8333, 0.5152], ["Ga", 0.0, 0.0, 0.5152], ["Ga", 0.1667, 0.3333, 0.5152], ["Ga", 0.3333, 0.6667, 0.5152], ["Ga", 0.3333, 0.1667, 0.5152], ["Ga", 0.5, 0.5, 0.5152], ["Ga", 0.6667, 0.8333, 0.5152], ["Ga", 0.5, 0.0, 0.5152], ["Ga", 0.6667, 0.3333, 0.5152], ["Ga", 0.8333, 0.6667, 0.5152], ["Ga", 0.8333, 0.1667, 0.5152], ["N", 0.1667, 0.6667, 0.5008], ["N", 0.3333, 1.0, 0.5008], ["N", 0.1667, 0.1667, 0.5008], ["N", 0.3333, 0.5, 0.5008], ["N", 0.5, 0.8333, 0.5008], ["N", 0.5, 0.3333, 0.5008], ["N", 0.6667, 0.6667, 0.5008], ["N", 0.8333, 1.0, 0.5008], ["N", 0.6667, 0.1667, 0.5008], ["N", 0.8333, 0.5, 0.5008], ["N", 0.0, 0.8333, 0.5008], ["N", 1.0, 0.3333, 0.5008], ["Ga", 0.1667, 0.6667, 0.4567], ["Ga", 0.3333, 1.0, 0.4567], ["Ga", 0.1667, 0.1667, 0.4567], ["Ga", 0.3333, 0.5, 0.4567], ["Ga", 0.5, 0.8333, 0.4567], ["Ga", 0.5, 0.3333, 0.4567], ["Ga", 0.6667, 0.6667, 0.4567], ["Ga", 0.8333, 1.0, 0.4567], ["Ga", 0.6667, 0.1667, 0.4567], ["Ga", 0.8333, 0.5, 0.4567], ["Ga", 0.0, 0.8333, 0.4567], ["Ga", 1.0, 0.3333, 0.4567], ["N", 0.0, 0.5, 0.4422], ["N", 0.1667, 0.8333, 0.4422], ["N", 0.0, 0.0, 0.4422], ["N", 0.1667, 0.3333, 0.4422], ["N", 0.3333, 0.6667, 0.4422], ["N", 0.3333, 0.1667, 0.4422], ["N", 0.5, 0.5, 0.4422], ["N", 0.6667, 0.8333, 0.4422], ["N", 0.5, 0.0, 0.4422], ["N", 0.6667, 0.3333, 0.4422], ["N", 0.8333, 0.6667, 0.4422], ["N", 0.8333, 0.1667, 0.4422], ["Ga", 0.0, 0.5, 0.3981], ["Ga", 0.1667, 0.8333, 0.3981], ["Ga", 0.0, 0.0, 0.3981], ["Ga", 0.1667, 0.3333, 0.3981], ["Ga", 0.3333, 0.6667, 0.3981], ["Ga", 0.3333, 0.1667, 0.3981], ["Ga", 0.5, 0.5, 0.3981], ["Ga", 0.6667, 0.8333, 0.3981], ["Ga", 0.5, 0.0, 0.3981], ["Ga", 0.6667, 0.3333, 0.3981], ["Ga", 0.8333, 0.6667, 0.3981], ["Ga", 0.8333, 0.1667, 0.3981], ["N", 0.1667, 0.6667, 0.3837], ["N", 0.3333, 1.0, 0.3837], ["N", 0.1667, 0.1667, 0.3837], ["N", 0.3333, 0.5, 0.3837], ["N", 0.5, 0.8333, 0.3837], ["N", 0.5, 0.3333, 0.3837], ["N", 0.6667, 0.6667, 0.3837], ["N", 0.8333, 1.0, 0.3837], ["N", 0.6667, 0.1667, 0.3837], ["N", 0.8333, 0.5, 0.3837], ["N", 0.0, 0.8333, 0.3837], ["N", 1.0, 0.3333, 0.3837], ["H", 0.3333, 1.0, 0.3607], ["H", 0.1667, 0.1667, 0.3607], ["H", 0.3333, 0.5, 0.3607], ["H", 0.5, 0.8333, 0.3607], ["H", 0.6667, 0.6667, 0.3607], ["H", 0.6667, 0.1667, 0.3607], ["H", 0.8333, 0.5, 0.3607], ["H", 0.0, 0.8333, 0.3607], ["H", 1.0, 0.3333, 0.3607], ["Ga", 0.0042, 0.4986, 0.0009], ["Ga", 0.1683, 0.8292, 0.9997], ["Ga", 0.0038, 0.9971, 0.0004], ["Ga", 0.1713, 0.333, 0.0021], ["Ga", 0.3402, 0.6675, 0.0004], ["Ga", 0.3357, 0.1619, 0.0013], ["Ga", 0.5057, 0.5005, 0.0001], ["Ga", 0.672, 0.8336, 0.9992], ["Ga", 0.5024, 0.9978, 0.0007], ["Ga", 0.6699, 0.3305, 0.9998], ["Ga", 0.8394, 0.6678, 0.9987], ["Ga", 0.8362, 0.1673, 0.0005], ["N", 0.1716, 0.664, 0.0144], ["N", 0.3347, 0.9968, 0.0149], ["N", 0.1706, 0.1656, 0.0146], ["N", 0.3389, 0.4998, 0.0146], ["N", 0.5051, 0.8327, 0.0142], ["N", 0.503, 0.3317, 0.0136], ["N", 0.671, 0.6661, 0.014], ["N", 0.8368, 0.0002, 0.0139], ["N", 0.6693, 0.1659, 0.0147], ["N", 0.836, 0.498, 0.0136], ["N", 0.0025, 0.8316, 0.015], ["N", 0.0046, 0.3331, 0.0151], ["Ga", 0.1675, 0.6666, 0.0585], ["Ga", 0.3331, 0.9991, 0.0586], ["Ga", 0.167, 0.1663, 0.0588], ["Ga", 0.3345, 0.5004, 0.0587], ["Ga", 0.5011, 0.8333, 0.0584], ["Ga", 0.5008, 0.3334, 0.0584], ["Ga", 0.6679, 0.6669, 0.0581], ["Ga", 0.8338, 0.9999, 0.0582], ["Ga", 0.6669, 0.1665, 0.0586], ["Ga", 0.8336, 0.5, 0.0581], ["Ga", 0.0002, 0.8328, 0.0585], ["Ga", 0.0003, 0.3333, 0.0589], ["N", 0.0, 0.5, 0.0729], ["N", 0.1667, 0.8333, 0.0729], ["N", 0.0, 0.0, 0.0729], ["N", 0.1667, 0.3333, 0.0729], ["N", 0.3333, 0.6667, 0.0729], ["N", 0.3333, 0.1667, 0.0729], ["N", 0.5, 0.5, 0.0729], ["N", 0.6667, 0.8333, 0.0729], ["N", 0.5, 0.0, 0.0729], ["N", 0.6667, 0.3333, 0.0729], ["N", 0.8333, 0.6667, 0.0729], ["N", 0.8333, 0.1667, 0.0729], ["Ga", 0.0, 0.5, 0.117], ["Ga", 0.1667, 0.8333, 0.117], ["Ga", 0.0, 0.0, 0.117], ["Ga", 0.1667, 0.3333, 0.117], ["Ga", 0.3333, 0.6667, 0.117], ["Ga", 0.3333, 0.1667, 0.117], ["Ga", 0.5, 0.5, 0.117], ["Ga", 0.6667, 0.8333, 0.117], ["Ga", 0.5, 0.0, 0.117], ["Ga", 0.6667, 0.3333, 0.117], ["Ga", 0.8333, 0.6667, 0.117], ["Ga", 0.8333, 0.1667, 0.117], ["N", 0.1667, 0.6667, 0.1315], ["N", 0.3333, 1.0, 0.1315], ["N", 0.1667, 0.1667, 0.1315], ["N", 0.3333, 0.5, 0.1315], ["N", 0.5, 0.8333, 0.1315], ["N", 0.5, 0.3333, 0.1315], ["N", 0.6667, 0.6667, 0.1315], ["N", 0.8333, 1.0, 0.1315], ["N", 0.6667, 0.1667, 0.1315], ["N", 0.8333, 0.5, 0.1315], ["N", 0.0, 0.8333, 0.1315], ["N", 1.0, 0.3333, 0.1315], ["Ga", 0.1667, 0.6667, 0.1756], ["Ga", 0.3333, 1.0, 0.1756], ["Ga", 0.1667, 0.1667, 0.1756], ["Ga", 0.3333, 0.5, 0.1756], ["Ga", 0.5, 0.8333, 0.1756], ["Ga", 0.5, 0.3333, 0.1756], ["Ga", 0.6667, 0.6667, 0.1756], ["Ga", 0.8333, 1.0, 0.1756], ["Ga", 0.6667, 0.1667, 0.1756], ["Ga", 0.8333, 0.5, 0.1756], ["Ga", 0.0, 0.8333, 0.1756], ["Ga", 1.0, 0.3333, 0.1756], ["N", 0.0, 0.5, 0.19], ["N", 0.1667, 0.8333, 0.19], ["N", 0.0, 0.0, 0.19], ["N", 0.1667, 0.3333, 0.19], ["N", 0.3333, 0.6667, 0.19], ["N", 0.3333, 0.1667, 0.19], ["N", 0.5, 0.5, 0.19], ["N", 0.6667, 0.8333, 0.19], ["N", 0.5, 0.0, 0.19], ["N", 0.6667, 0.3333, 0.19], ["N", 0.8333, 0.6667, 0.19], ["N", 0.8333, 0.1667, 0.19], ["Ga", 0.0, 0.5, 0.2341], ["Ga", 0.1667, 0.8333, 0.2341], ["Ga", 0.0, 0.0, 0.2341], ["Ga", 0.1667, 0.3333, 0.2341], ["Ga", 0.3333, 0.6667, 0.2341], ["Ga", 0.3333, 0.1667, 0.2341], ["Ga", 0.5, 0.5, 0.2341], ["Ga", 0.6667, 0.8333, 0.2341], ["Ga", 0.5, 0.0, 0.2341], ["Ga", 0.6667, 0.3333, 0.2341], ["Ga", 0.8333, 0.6667, 0.2341], ["Ga", 0.8333, 0.1667, 0.2341], ["N", 0.1667, 0.6667, 0.2485], ["N", 0.3333, 1.0, 0.2485], ["N", 0.1667, 0.1667, 0.2485], ["N", 0.3333, 0.5, 0.2485], ["N", 0.5, 0.8333, 0.2485], ["N", 0.5, 0.3333, 0.2485], ["N", 0.6667, 0.6667, 0.2485], ["N", 0.8333, 1.0, 0.2485], ["N", 0.6667, 0.1667, 0.2485], ["N", 0.8333, 0.5, 0.2485], ["N", 0.0, 0.8333, 0.2485], ["N", 1.0, 0.3333, 0.2485], ["H", 0.3333, 1.0, 0.2715], ["H", 0.1667, 0.1667, 0.2715], ["H", 0.3333, 0.5, 0.2715], ["H", 0.5, 0.8333, 0.2715], ["H", 0.6667, 0.6667, 0.2715], ["H", 0.6667, 0.1667, 0.2715], ["H", 0.8333, 0.5, 0.2715], ["H", 0.0, 0.8333, 0.2715], ["H", 1.0, 0.3333, 0.2715], ["O", 0.974, 0.762, 0.845], ["O", 0.8114, 0.0142, 0.7578], ["O", 0.697, 0.5231, 0.7248], ["Hf", 0.3423, 0.3221, 0.9327], ["O", 0.9968, 0.674, 0.7167], ["Mg", 0.0388, 0.4955, 0.8758], ["O", 0.5063, 0.782, 0.895], ["O", 0.6871, 0.3415, 0.6725], ["O", 0.9962, 0.0225, 0.8001], ["O", 0.184, 0.2092, 0.9062], ["Hf", 0.8442, 0.0324, 0.7115], ["O", 0.4253, 0.6068, 0.8391], ["O", 0.0146, 0.0029, 0.9587], ["O", 0.6675, 0.1769, 0.9053], ["O", 0.8459, 0.8487, 0.7173], ["Hf", 0.2893, 0.6762, 0.7582], ["O", 0.082, 0.5885, 0.769], ["O", 0.1708, 0.3441, 0.6729], ["O", 0.3533, 0.6505, 0.9579], ["O", 0.0053, 0.3386, 0.9087], ["O", 0.7385, 0.1949, 0.7833], ["O", 0.4175, 0.342, 0.8426], ["O", 0.8211, 0.6679, 0.6737], ["Hf", 0.1716, 0.4763, 0.815], ["O", 0.1695, 0.6369, 0.9061], ["O", 0.0141, 0.4953, 0.958], ["O", 0.6395, 0.0018, 0.7204], ["Mg", 0.8555, 0.8534, 0.9341], ["Hf", 0.0119, 0.8444, 0.6968], ["Mg", 0.4891, 0.2497, 0.8666], ["Hf", 0.8547, 0.8273, 0.8191], ["Mg", 0.1837, 0.3055, 0.761], ["O", 0.491, 0.009, 0.6723], ["Mg", 0.161, 0.6692, 0.6949], ["O", 0.4932, 0.3089, 0.9091], ["Hf", 0.8323, 0.3234, 0.9305], ["O", 0.8603, 0.504, 0.9078], ["O", 0.5087, 0.4951, 0.9572], ["Mg", 0.5494, 0.0535, 0.7568], ["Mg", 0.0025, 0.161, 0.9405], ["O", 0.8227, 0.4753, 0.789], ["Mg", 0.1009, 0.9616, 0.7676], ["O", 0.0217, 0.5201, 0.8332], ["O", 0.4969, 0.1511, 0.7273], ["Mg", 0.4618, 0.4891, 0.8079], ["Mg", 0.011, 0.6691, 0.9349], ["Hf", 0.4938, 0.1305, 0.9311], ["Hf", 0.5821, 0.7931, 0.8509], ["Hf", 0.3713, 0.9178, 0.8172], ["O", 0.168, 0.8384, 0.6722], ["Mg", 0.1711, 0.1731, 0.6977], ["O", 0.3505, 0.4953, 0.9107], ["O", 0.4711, 0.1057, 0.7941], ["O", 0.8677, 0.151, 0.8448], ["Hf", 0.0471, 0.6769, 0.8057], ["O", 0.337, 0.1569, 0.9576], ["O", 0.2513, 0.1623, 0.7735], ["Hf", 0.2509, 0.1646, 0.8185], ["O", 0.0013, 0.5032, 0.6728], ["O", 0.5477, 0.3905, 0.7809], ["O", 0.8999, 0.0415, 0.9056], ["Hf", 0.6449, 0.2906, 0.8029], ["O", 0.9252, 0.7531, 0.7825], ["O", 0.6774, 0.8221, 0.9574], ["Hf", 0.7293, 0.5826, 0.7704], ["O", 0.18, 0.3341, 0.9591], ["O", 0.1591, 0.8182, 0.9593], ["O", 0.6867, 0.6575, 0.911], ["Hf", 0.5346, 0.6795, 0.9299], ["Hf", 0.8343, 0.4961, 0.6983], ["Hf", 0.4863, 0.846, 0.6949], ["O", 0.1855, 0.8945, 0.8001], ["O", 0.2427, 0.8111, 0.8562], ["Mg", 0.3419, 0.8139, 0.8936], ["O", 0.1834, 0.5223, 0.7214], ["Mg", 0.9164, 0.3932, 0.7638], ["O", 0.7643, 0.8043, 0.8605], ["O", 0.2565, 0.7005, 0.8066], ["O", 0.3204, 0.3439, 0.7258], ["Mg", 0.6887, 0.5039, 0.9349], ["O", 0.6515, 0.6954, 0.7531], ["O", 0.2314, 0.3296, 0.8116], ["O", 0.3125, 0.155, 0.6744], ["O", 0.8462, 0.3494, 0.7225], ["O", 0.339, 0.0724, 0.8465], ["O", 0.655, 0.2736, 0.8461], ["Mg", 0.1632, 0.9726, 0.9388], ["O", 0.6598, 0.836, 0.676], ["Mg", 0.3394, 0.4432, 0.8665], ["O", 0.6699, 0.3238, 0.9565], ["Mg", 0.6545, 0.1789, 0.6981], ["O", 0.3215, 0.9882, 0.9064], ["Hf", 0.87, 0.1152, 0.797], ["O", 0.9982, 0.0119, 0.6747], ["O", 0.3281, 0.6706, 0.6712], ["Hf", 0.018, 0.1737, 0.8754], ["Mg", 0.4216, 0.2573, 0.7472], ["O", 0.3244, 0.8189, 0.7215], ["O", 0.0267, 0.1964, 0.7233], ["O", 0.0234, 0.3173, 0.7857], ["O", 0.4727, 0.6793, 0.72], ["Hf", 0.157, 0.9209, 0.8696], ["Hf", 0.1839, 0.5078, 0.9346], ["O", 0.858, 0.1956, 0.9595], ["Mg", 0.6329, 0.8451, 0.7697], ["O", 0.534, 0.9485, 0.8471], ["Hf", 0.327, 0.4916, 0.6992], ["O", 0.1528, 0.9879, 0.7238], ["O", 0.8462, 0.6665, 0.9574], ["Mg", 0.3363, 0.0215, 0.6996], ["O", 0.1007, 0.0662, 0.8536], ["O", 0.4654, 0.8644, 0.7764], ["O", 0.5039, 0.0084, 0.9598], ["O", 0.146, 0.398, 0.8592], ["O", 0.8337, 0.1659, 0.6771], ["O", 0.3191, 0.5292, 0.7774], ["Hf", 0.6595, 0.6749, 0.7065], ["O", 0.712, 0.9, 0.8117], ["Mg", 0.0052, 0.3432, 0.6976], ["Mg", 0.841, 0.6959, 0.8817], ["Mg", 0.6922, 0.131, 0.8623], ["O", 0.019, 0.836, 0.9061], ["O", 0.6775, 0.6373, 0.8104], ["O", 0.5071, 0.5325, 0.6752]]}, "structure_after_r2scan": {"lattice_angstrom": [[9.567, 5.524, 0.0], [-9.567, 5.524, 0.0], [0.0, 0.0, 44.379]], "sites_fractional": [["Ga", 0.9977, 0.5018, 0.6311], ["Ga", 0.1668, 0.8379, 0.6306], ["Ga", 0.9988, 0.0065, 0.6326], ["Ga", 0.1648, 0.3355, 0.6311], ["Ga", 0.3302, 0.668, 0.6297], ["Ga", 0.3297, 0.1683, 0.6342], ["Ga", 0.5, 0.504, 0.6335], ["Ga", 0.6656, 0.8359, 0.6331], ["Ga", 0.4966, 0.0053, 0.6304], ["Ga", 0.6649, 0.3355, 0.6318], ["Ga", 0.8292, 0.6688, 0.6314], ["Ga", 0.8308, 0.1675, 0.6348], ["N", 0.1638, 0.6688, 0.6168], ["N", 0.3314, 0.0044, 0.6167], ["N", 0.1648, 0.1696, 0.6175], ["N", 0.3334, 0.5017, 0.6175], ["N", 0.4999, 0.8371, 0.6179], ["N", 0.4977, 0.3364, 0.6189], ["N", 0.6638, 0.67, 0.6179], ["N", 0.8301, 0.0023, 0.6186], ["N", 0.6673, 0.1693, 0.6179], ["N", 0.8317, 0.5037, 0.6173], ["N", 0.9971, 0.837, 0.6181], ["N", 0.9959, 0.3332, 0.6181], ["Ga", 0.166, 0.6669, 0.5732], ["Ga", 0.3332, 0.0012, 0.5734], ["Ga", 0.1668, 0.1668, 0.5739], ["Ga", 0.3337, 0.4997, 0.5736], ["Ga", 0.5008, 0.8342, 0.5738], ["Ga", 0.4992, 0.3335, 0.5746], ["Ga", 0.6659, 0.667, 0.5739], ["Ga", 0.833, 0.0006, 0.5744], ["Ga", 0.6677, 0.1673, 0.574], ["Ga", 0.8331, 0.5005, 0.5736], ["Ga", 0.9994, 0.834, 0.574], ["Ga", 0.999, 0.3326, 0.5741], ["N", 0.0, 0.5, 0.5593], ["N", 0.1667, 0.8333, 0.5593], ["N", 0.0, 0.0, 0.5593], ["N", 0.1667, 0.3333, 0.5593], ["N", 0.3333, 0.6667, 0.5593], ["N", 0.3333, 0.1667, 0.5593], ["N", 0.5, 0.5, 0.5593], ["N", 0.6667, 0.8333, 0.5593], ["N", 0.5, 0.0, 0.5593], ["N", 0.6667, 0.3333, 0.5593], ["N", 0.8333, 0.6667, 0.5593], ["N", 0.8333, 0.1667, 0.5593], ["Ga", 0.0, 0.5, 0.5152], ["Ga", 0.1667, 0.8333, 0.5152], ["Ga", 0.0, 0.0, 0.5152], ["Ga", 0.1667, 0.3333, 0.5152], ["Ga", 0.3333, 0.6667, 0.5152], ["Ga", 0.3333, 0.1667, 0.5152], ["Ga", 0.5, 0.5, 0.5152], ["Ga", 0.6667, 0.8333, 0.5152], ["Ga", 0.5, 0.0, 0.5152], ["Ga", 0.6667, 0.3333, 0.5152], ["Ga", 0.8333, 0.6667, 0.5152], ["Ga", 0.8333, 0.1667, 0.5152], ["N", 0.1667, 0.6667, 0.5008], ["N", 0.3333, 1.0, 0.5008], ["N", 0.1667, 0.1667, 0.5008], ["N", 0.3333, 0.5, 0.5008], ["N", 0.5, 0.8333, 0.5008], ["N", 0.5, 0.3333, 0.5008], ["N", 0.6667, 0.6667, 0.5008], ["N", 0.8333, 1.0, 0.5008], ["N", 0.6667, 0.1667, 0.5008], ["N", 0.8333, 0.5, 0.5008], ["N", 0.0, 0.8333, 0.5008], ["N", 1.0, 0.3333, 0.5008], ["Ga", 0.1667, 0.6667, 0.4567], ["Ga", 0.3333, 1.0, 0.4567], ["Ga", 0.1667, 0.1667, 0.4567], ["Ga", 0.3333, 0.5, 0.4567], ["Ga", 0.5, 0.8333, 0.4567], ["Ga", 0.5, 0.3333, 0.4567], ["Ga", 0.6667, 0.6667, 0.4567], ["Ga", 0.8333, 1.0, 0.4567], ["Ga", 0.6667, 0.1667, 0.4567], ["Ga", 0.8333, 0.5, 0.4567], ["Ga", 0.0, 0.8333, 0.4567], ["Ga", 1.0, 0.3333, 0.4567], ["N", 0.0, 0.5, 0.4422], ["N", 0.1667, 0.8333, 0.4422], ["N", 0.0, 0.0, 0.4422], ["N", 0.1667, 0.3333, 0.4422], ["N", 0.3333, 0.6667, 0.4422], ["N", 0.3333, 0.1667, 0.4422], ["N", 0.5, 0.5, 0.4422], ["N", 0.6667, 0.8333, 0.4422], ["N", 0.5, 0.0, 0.4422], ["N", 0.6667, 0.3333, 0.4422], ["N", 0.8333, 0.6667, 0.4422], ["N", 0.8333, 0.1667, 0.4422], ["Ga", 0.0, 0.5, 0.3981], ["Ga", 0.1667, 0.8333, 0.3981], ["Ga", 0.0, 0.0, 0.3981], ["Ga", 0.1667, 0.3333, 0.3981], ["Ga", 0.3333, 0.6667, 0.3981], ["Ga", 0.3333, 0.1667, 0.3981], ["Ga", 0.5, 0.5, 0.3981], ["Ga", 0.6667, 0.8333, 0.3981], ["Ga", 0.5, 0.0, 0.3981], ["Ga", 0.6667, 0.3333, 0.3981], ["Ga", 0.8333, 0.6667, 0.3981], ["Ga", 0.8333, 0.1667, 0.3981], ["N", 0.1667, 0.6667, 0.3837], ["N", 0.3333, 1.0, 0.3837], ["N", 0.1667, 0.1667, 0.3837], ["N", 0.3333, 0.5, 0.3837], ["N", 0.5, 0.8333, 0.3837], ["N", 0.5, 0.3333, 0.3837], ["N", 0.6667, 0.6667, 0.3837], ["N", 0.8333, 1.0, 0.3837], ["N", 0.6667, 0.1667, 0.3837], ["N", 0.8333, 0.5, 0.3837], ["N", 0.0, 0.8333, 0.3837], ["N", 1.0, 0.3333, 0.3837], ["H", 0.3333, 1.0, 0.3607], ["H", 0.1667, 0.1667, 0.3607], ["H", 0.3333, 0.5, 0.3607], ["H", 0.5, 0.8333, 0.3607], ["H", 0.6667, 0.6667, 0.3607], ["H", 0.6667, 0.1667, 0.3607], ["H", 0.8333, 0.5, 0.3607], ["H", 0.0, 0.8333, 0.3607], ["H", 1.0, 0.3333, 0.3607], ["Ga", 0.0026, 0.497, 0.0007], ["Ga", 0.1667, 0.8279, 0.9995], ["Ga", 0.0017, 0.9951, 0.0005], ["Ga", 0.1695, 0.3316, 0.0021], ["Ga", 0.3382, 0.6657, 1.0], ["Ga", 0.3341, 0.1605, 0.0014], ["Ga", 0.5038, 0.4991, 0.0], ["Ga", 0.6699, 0.8318, 0.999], ["Ga", 0.5008, 0.9965, 0.0008], ["Ga", 0.6681, 0.329, 0.9998], ["Ga", 0.8375, 0.666, 0.9987], ["Ga", 0.8345, 0.166, 0.0006], ["N", 0.1704, 0.6628, 0.0143], ["N", 0.3332, 0.9954, 0.015], ["N", 0.1689, 0.1641, 0.0147], ["N", 0.3374, 0.4987, 0.0147], ["N", 0.5033, 0.8309, 0.0141], ["N", 0.5016, 0.3304, 0.0138], ["N", 0.6694, 0.6648, 0.0141], ["N", 0.8349, 0.9986, 0.014], ["N", 0.6679, 0.1646, 0.0149], ["N", 0.8347, 0.4965, 0.0138], ["N", 0.001, 0.8301, 0.0151], ["N", 0.0031, 0.3318, 0.0153], ["Ga", 0.1673, 0.6665, 0.0583], ["Ga", 0.3329, 0.9989, 0.0586], ["Ga", 0.1667, 0.166, 0.0587], ["Ga", 0.3342, 0.5003, 0.0586], ["Ga", 0.5007, 0.833, 0.0583], ["Ga", 0.5005, 0.3333, 0.0583], ["Ga", 0.6676, 0.6668, 0.058], ["Ga", 0.8334, 0.9996, 0.0581], ["Ga", 0.6669, 0.1666, 0.0586], ["Ga", 0.8335, 0.5, 0.0581], ["Ga", 0.9999, 0.8326, 0.0584], ["Ga", 0.0002, 0.3333, 0.0589], ["N", 0.0, 0.5, 0.0729], ["N", 0.1667, 0.8333, 0.0729], ["N", 0.0, 0.0, 0.0729], ["N", 0.1667, 0.3333, 0.0729], ["N", 0.3333, 0.6667, 0.0729], ["N", 0.3333, 0.1667, 0.0729], ["N", 0.5, 0.5, 0.0729], ["N", 0.6667, 0.8333, 0.0729], ["N", 0.5, 0.0, 0.0729], ["N", 0.6667, 0.3333, 0.0729], ["N", 0.8333, 0.6667, 0.0729], ["N", 0.8333, 0.1667, 0.0729], ["Ga", 0.0, 0.5, 0.117], ["Ga", 0.1667, 0.8333, 0.117], ["Ga", 0.0, 0.0, 0.117], ["Ga", 0.1667, 0.3333, 0.117], ["Ga", 0.3333, 0.6667, 0.117], ["Ga", 0.3333, 0.1667, 0.117], ["Ga", 0.5, 0.5, 0.117], ["Ga", 0.6667, 0.8333, 0.117], ["Ga", 0.5, 0.0, 0.117], ["Ga", 0.6667, 0.3333, 0.117], ["Ga", 0.8333, 0.6667, 0.117], ["Ga", 0.8333, 0.1667, 0.117], ["N", 0.1667, 0.6667, 0.1315], ["N", 0.3333, 1.0, 0.1315], ["N", 0.1667, 0.1667, 0.1315], ["N", 0.3333, 0.5, 0.1315], ["N", 0.5, 0.8333, 0.1315], ["N", 0.5, 0.3333, 0.1315], ["N", 0.6667, 0.6667, 0.1315], ["N", 0.8333, 1.0, 0.1315], ["N", 0.6667, 0.1667, 0.1315], ["N", 0.8333, 0.5, 0.1315], ["N", 0.0, 0.8333, 0.1315], ["N", 1.0, 0.3333, 0.1315], ["Ga", 0.1667, 0.6667, 0.1756], ["Ga", 0.3333, 1.0, 0.1756], ["Ga", 0.1667, 0.1667, 0.1756], ["Ga", 0.3333, 0.5, 0.1756], ["Ga", 0.5, 0.8333, 0.1756], ["Ga", 0.5, 0.3333, 0.1756], ["Ga", 0.6667, 0.6667, 0.1756], ["Ga", 0.8333, 1.0, 0.1756], ["Ga", 0.6667, 0.1667, 0.1756], ["Ga", 0.8333, 0.5, 0.1756], ["Ga", 0.0, 0.8333, 0.1756], ["Ga", 1.0, 0.3333, 0.1756], ["N", 0.0, 0.5, 0.19], ["N", 0.1667, 0.8333, 0.19], ["N", 0.0, 0.0, 0.19], ["N", 0.1667, 0.3333, 0.19], ["N", 0.3333, 0.6667, 0.19], ["N", 0.3333, 0.1667, 0.19], ["N", 0.5, 0.5, 0.19], ["N", 0.6667, 0.8333, 0.19], ["N", 0.5, 0.0, 0.19], ["N", 0.6667, 0.3333, 0.19], ["N", 0.8333, 0.6667, 0.19], ["N", 0.8333, 0.1667, 0.19], ["Ga", 0.0, 0.5, 0.2341], ["Ga", 0.1667, 0.8333, 0.2341], ["Ga", 0.0, 0.0, 0.2341], ["Ga", 0.1667, 0.3333, 0.2341], ["Ga", 0.3333, 0.6667, 0.2341], ["Ga", 0.3333, 0.1667, 0.2341], ["Ga", 0.5, 0.5, 0.2341], ["Ga", 0.6667, 0.8333, 0.2341], ["Ga", 0.5, 0.0, 0.2341], ["Ga", 0.6667, 0.3333, 0.2341], ["Ga", 0.8333, 0.6667, 0.2341], ["Ga", 0.8333, 0.1667, 0.2341], ["N", 0.1667, 0.6667, 0.2485], ["N", 0.3333, 1.0, 0.2485], ["N", 0.1667, 0.1667, 0.2485], ["N", 0.3333, 0.5, 0.2485], ["N", 0.5, 0.8333, 0.2485], ["N", 0.5, 0.3333, 0.2485], ["N", 0.6667, 0.6667, 0.2485], ["N", 0.8333, 1.0, 0.2485], ["N", 0.6667, 0.1667, 0.2485], ["N", 0.8333, 0.5, 0.2485], ["N", 0.0, 0.8333, 0.2485], ["N", 1.0, 0.3333, 0.2485], ["H", 0.3333, 1.0, 0.2715], ["H", 0.1667, 0.1667, 0.2715], ["H", 0.3333, 0.5, 0.2715], ["H", 0.5, 0.8333, 0.2715], ["H", 0.6667, 0.6667, 0.2715], ["H", 0.6667, 0.1667, 0.2715], ["H", 0.8333, 0.5, 0.2715], ["H", 0.0, 0.8333, 0.2715], ["H", 1.0, 0.3333, 0.2715], ["O", 0.9668, 0.7592, 0.8451], ["O", 0.8094, 0.0158, 0.7582], ["O", 0.6944, 0.524, 0.7254], ["Hf", 0.3366, 0.3168, 0.9328], ["O", 0.9928, 0.6744, 0.7167], ["Mg", 0.0329, 0.4886, 0.8757], ["O", 0.4996, 0.7739, 0.8945], ["O", 0.685, 0.3418, 0.6726], ["O", 0.9939, 0.0253, 0.8009], ["O", 0.174, 0.1986, 0.9078], ["Hf", 0.8413, 0.0341, 0.7118], ["O", 0.4143, 0.6024, 0.8386], ["O", 0.008, 0.9981, 0.9589], ["O", 0.6608, 0.1712, 0.9058], ["O", 0.842, 0.8501, 0.7172], ["Hf", 0.2832, 0.6769, 0.7581], ["O", 0.0759, 0.5886, 0.769], ["O", 0.1683, 0.3451, 0.6729], ["O", 0.3479, 0.6463, 0.9578], ["O", 0.9994, 0.3331, 0.9088], ["O", 0.735, 0.1959, 0.7839], ["O", 0.4117, 0.3385, 0.843], ["O", 0.8177, 0.6676, 0.6737], ["Hf", 0.1719, 0.4774, 0.8152], ["O", 0.1639, 0.6316, 0.9059], ["O", 0.0106, 0.4925, 0.9581], ["O", 0.6358, 0.0017, 0.7208], ["Mg", 0.8488, 0.8504, 0.9337], ["Hf", 0.0075, 0.8443, 0.6968], ["Mg", 0.4806, 0.2434, 0.8667], ["Hf", 0.8502, 0.8278, 0.8194], ["Mg", 0.1805, 0.3056, 0.7611], ["O", 0.4881, 0.0082, 0.6722], ["Mg", 0.1571, 0.6701, 0.6949], ["O", 0.4872, 0.3039, 0.9094], ["Hf", 0.8257, 0.318, 0.9304], ["O", 0.8541, 0.4987, 0.9085], ["O", 0.5032, 0.4907, 0.9574], ["Mg", 0.5463, 0.0554, 0.757], ["Mg", 0.9972, 0.1566, 0.9405], ["O", 0.8189, 0.4763, 0.7903], ["Mg", 0.0946, 0.9598, 0.7675], ["O", 0.0205, 0.5188, 0.8334], ["O", 0.4919, 0.1502, 0.7273], ["Mg", 0.4563, 0.4849, 0.808], ["Mg", 0.0057, 0.6655, 0.9349], ["Hf", 0.4869, 0.1251, 0.9311], ["Hf", 0.5747, 0.7882, 0.8501], ["Hf", 0.3656, 0.9177, 0.8169], ["O", 0.1635, 0.8383, 0.6721], ["Mg", 0.1681, 0.1732, 0.6976], ["O", 0.3442, 0.4887, 0.9106], ["O", 0.4673, 0.1062, 0.7943], ["O", 0.8602, 0.146, 0.8455], ["Hf", 0.0413, 0.6748, 0.8062], ["O", 0.3326, 0.1536, 0.9581], ["O", 0.2459, 0.1599, 0.7734], ["Hf", 0.2418, 0.1604, 0.8183], ["O", 0.9976, 0.5036, 0.6728], ["O", 0.5435, 0.3896, 0.7812], ["O", 0.8909, 0.0357, 0.9062], ["Hf", 0.6403, 0.2904, 0.8036], ["O", 0.9195, 0.7534, 0.783], ["O", 0.671, 0.8172, 0.9575], ["Hf", 0.7243, 0.5824, 0.771], ["O", 0.1751, 0.3307, 0.9594], ["O", 0.1534, 0.8162, 0.9593], ["O", 0.6805, 0.6523, 0.911], ["Hf", 0.5287, 0.6751, 0.9297], ["Hf", 0.8305, 0.4957, 0.6988], ["Hf", 0.4827, 0.8458, 0.6953], ["O", 0.1789, 0.8947, 0.8007], ["O", 0.2338, 0.8067, 0.8559], ["Mg", 0.3361, 0.8083, 0.8923], ["O", 0.1791, 0.5236, 0.7212], ["Mg", 0.9115, 0.3928, 0.7646], ["O", 0.7562, 0.8007, 0.8607], ["O", 0.2519, 0.7013, 0.8064], ["O", 0.3162, 0.3435, 0.7258], ["Mg", 0.684, 0.4997, 0.935], ["O", 0.6488, 0.6968, 0.7535], ["O", 0.2325, 0.331, 0.8108], ["O", 0.3084, 0.1533, 0.6742], ["O", 0.8423, 0.3497, 0.7231], ["O", 0.3307, 0.0682, 0.8464], ["O", 0.6479, 0.2685, 0.8466], ["Mg", 0.1567, 0.97, 0.9384], ["O", 0.6561, 0.8364, 0.676], ["Mg", 0.3343, 0.4397, 0.8664], ["O", 0.6659, 0.321, 0.9568], ["Mg", 0.6494, 0.1784, 0.6982], ["O", 0.316, 0.9846, 0.9064], ["Hf", 0.8657, 0.1163, 0.7973], ["O", 0.9954, 0.0119, 0.6744], ["O", 0.3255, 0.6715, 0.6712], ["Hf", 0.0094, 0.1674, 0.8759], ["Mg", 0.4174, 0.2571, 0.7473], ["O", 0.3198, 0.8194, 0.7214], ["O", 0.024, 0.1978, 0.7233], ["O", 0.0199, 0.3168, 0.7863], ["O", 0.4694, 0.6793, 0.7201], ["Hf", 0.1496, 0.9166, 0.8695], ["Hf", 0.1787, 0.5035, 0.9343], ["O", 0.8535, 0.1922, 0.9597], ["Mg", 0.6291, 0.8469, 0.7696], ["O", 0.5245, 0.9424, 0.8476], ["Hf", 0.3231, 0.4917, 0.6994], ["O", 0.148, 0.9882, 0.7236], ["O", 0.8408, 0.6622, 0.9576], ["Mg", 0.3313, 0.0197, 0.6998], ["O", 0.0926, 0.0624, 0.8541], ["O", 0.4609, 0.8654, 0.7764], ["O", 0.4988, 0.0056, 0.9602], ["O", 0.1396, 0.3895, 0.8591], ["O", 0.8306, 0.1664, 0.6771], ["O", 0.313, 0.5295, 0.7768], ["Hf", 0.656, 0.675, 0.707], ["O", 0.7068, 0.8994, 0.8118], ["Mg", 0.0022, 0.3448, 0.6979], ["Mg", 0.834, 0.6924, 0.8816], ["Mg", 0.6838, 0.1249, 0.8626], ["O", 0.012, 0.8308, 0.9062], ["O", 0.6712, 0.6367, 0.811], ["O", 0.5031, 0.5334, 0.6753]]}, "definitions": "The barrier for holes is the channel's valence edge less the insulator's, and that for electrons is the insulator's conduction edge less the channel's. By our own rule, the glass's valence edge passes over one filled level for every 20 anions, which in oxides usually puts it 0.2 to 0.7 eV under the highest, and with nitrogen can put it further. Its conduction edge passes over up to as many empty levels that are spread over fewer than ten atoms.", "run_times": ["r²SCAN and HSE06 on the channel's crystal (4 atoms): 11 s on 16 vCPUs (Intel Xeon).", "melt, quench and vibrations of the glass with PET-MAD, 6 runs (110 atoms): 1,648 to 2,528 s each on 4 vCPUs (AMD EPYC).", "r²SCAN relaxation of the glass in the DFT code, 6 runs (110 atoms): 123 to 495 s each on 16 vCPUs (AMD EPYC, Intel Xeon).", "levels of the glass in the DFT code, once with HSE06 and twice with dielectric-dependent PBE0, 6 runs (110 atoms): 381 to 506 s each on 16 vCPUs (AMD EPYC).", "melt and quench of the insulator on the channel with PET-MAD, 10 runs (292 atoms): 868 to 1,559 s each on 16 vCPUs (AMD EPYC, Intel Xeon).", "r²SCAN relaxation of the stack in the DFT code, 10 runs (382 atoms): 396 to 1,047 s each on 16 vCPUs (AMD EPYC, Intel Xeon)."]}